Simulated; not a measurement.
{"formula": "SrHCl", "space_group": "P4/nmm", "property": "Seebeck coefficient against doping and temperature", "of": {"carriers": "holes"}, "method": {"name": "Boltzmann equation at a constant relaxation time, on r²SCAN's bands with spin–orbit coupling", "program": "The DFT code and BoltzTraP2 26.3.1", "known_error": "In our only tests with gaps over 1 eV in r²SCAN, on three oxides and TiCoSb, whose gaps reach 2.2 eV, it fell short of all 14 measured coefficients, typically by a third."}, "notes": ["BoltzTraP2 interpolated the bands from 84 k-points that symmetry leaves distinct, and misses further points near the edges by about 1 meV.", "Each mass is that of one parabolic band with as many holes and the same conductivity or Seebeck coefficient.", "The values without an axis are for grains of all orientations side by side.", "While one sign of carrier conducts, the coefficient depends on how the relaxation time changes with energy, and not on its length. The second set of values has scattering in proportion to the density of states, which in doped crystals missed measurements by more, nearly always falling short, and sometimes had the wrong sign.", "Doping only moves the Fermi level in the static crystal's bands, which is crude at 10²¹ per cm³. Phonon drag and polarons are left out, and whether the crystal can be so doped or so heated isn't calculated.", "The remaining notes are on the crystal's structure and ground state.", "The gap in r²SCAN is typically 20 to 30% too narrow, by our tests."], "caution": "Some of these results are doubtful; see the notes after them.", "values": {"net_doping_per_cm3": [1e+18, 1e+19, 1e+20, 1e+21], "seebeck_coefficient_microvolt_per_K": {"300 K": [790, 592, 393, 191], "600 K": [831, 633, 434, 232], "900 K": [855, 656, 458, 257]}, "seebeck_coefficient_with_scattering_by_density_of_states_microvolt_per_K": {"300 K": [810, 611, 412, 210], "600 K": [840, 642, 443, 238], "900 K": [852, 654, 455, 252]}, "seebeck_coefficient_by_axis_microvolt_per_K": {"a": {"300 K": [802, 603, 404, 199], "600 K": [836, 637, 438, 235], "900 K": [852, 654, 455, 253]}, "c": {"300 K": [731, 532, 333, 131], "600 K": [792, 594, 396, 202], "900 K": [878, 680, 483, 295]}}, "conductivity_over_relaxation_time_1e18_per_ohm_m_s": {"300 K": [0.0033, 0.033, 0.33, 3.4], "600 K": [0.0036, 0.036, 0.36, 3.7], "900 K": [0.0037, 0.037, 0.37, 3.7]}, "conductivity_over_relaxation_time_by_axis_1e18_per_ohm_m_s": {"a": {"300 K": [0.0041, 0.041, 0.42, 4.5], "600 K": [0.0049, 0.049, 0.49, 5.0], "900 K": [0.005, 0.05, 0.5, 5.0]}, "c": {"300 K": [0.0015, 0.015, 0.15, 1.3], "600 K": [0.0011, 0.011, 0.11, 1.0], "900 K": [0.0011, 0.011, 0.11, 1.0]}}, "fermi_level_below_the_valence_band_top_eV": {"300 K": [-0.18, -0.12, -0.06, 0.01], "600 K": [-0.4, -0.28, -0.16, -0.03], "900 K": [-0.62, -0.45, -0.27, -0.07]}, "conductivity_mass_in_electron_masses": {"300 K": [8.6, 8.6, 8.6, 8.2], "600 K": [7.8, 7.8, 7.8, 7.6], "900 K": [7.7, 7.7, 7.7, 7.7]}, "seebeck_mass_in_electron_masses": {"300 K": [10, 10, 9.9, 8.9], "600 K": [6.8, 6.8, 6.8, 6.3], "900 K": [5.5, 5.5, 5.4, 5.2]}, "highest_power_factor_over_relaxation_time_1e10_W_per_m_K2_s": {"300 K": 13, "600 K": 20, "900 K": 24}, "doping_at_that_power_factor_per_cm3": {"300 K": 1e+21, "600 K": 1e+21, "900 K": 1e+21}, "seebeck_coefficient_at_that_power_factor_microvolt_per_K": {"300 K": 191, "600 K": 232, "900 K": 257}, "gap_of_these_bands_eV": 4.42}, "structure": {"origin_choice": 2, "cell": {"a": 4.103, "c": 6.979}, "sites": [["Sr", "2c", 0.25, 0.25, 0.202], ["H", "2a", 0.75, 0.25, 0], ["Cl", "2c", 0.25, 0.25, 0.6489]], "relaxed_in": "r²SCAN", "starting_structure": "a measured one from the Crystallography Open Database"}, "ground_state": {"method": "r²SCAN", "program": "dft", "energy_above_hull_meV_per_atom": 0, "magnetic_order": "none"}, "notes_on_the_results": {"notes": ["The holes are so heavy that they may hop rather than move in bands, which the calculation assumes.", "The bands have a gap of 4.42 eV, against a gap of 4.42 eV without spin–orbit coupling.", "Within 0.3 eV of their top, the valence bands have maxima at Z (one valley) and at Z (one valley, 0.23 eV lower). Valleys with a barrier of under 15 meV between them count as one.", "The highest power factor is sought among the dopings of 10¹⁷ to 10²¹ per cm³ that give the coefficient the carriers' own sign, and leave the Fermi level within 0.5 eV of the gap. At 300, 600 and 900 K it is still rising at one of those limits."]}, "run_times": {"this_property": ["r²SCAN+SOC single point with band energies (6 atoms, 72 k-points, bands at 50 k-points): 7 s on 16 vCPUs (Intel Xeon).", "r²SCAN+SOC single point with band energies, 2 runs (6 atoms, 72 k-points): 13 s (bands at 17 k-points) and 21 s (bands at 45 k-points) on 4 vCPUs (Intel Xeon).", "BoltzTraP2, band interpolation and Boltzmann transport (6 atoms, 4 bands, 84 irreducible k-points): 5 s on 4 vCPUs (AMD EPYC).", "BoltzTraP2, band interpolation and search for valleys (6 atoms, 4 bands, 84 irreducible k-points): 3 s on 4 vCPUs (AMD EPYC).", "Together these used 4.7 vCPU-minutes."]}}